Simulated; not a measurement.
{"formula": "YInO3", "space_group": "P6_3cm", "property": "relaxed structure and ground state", "method": {"name": "PBE0", "program": "dft", "in_general": "The crystal is relaxed with density functional theory in a plane-wave PAW code, using PBE0, a hybrid functional with a quarter of exact exchange, with spin. DFT starts from a learned potential's guess (PET-MAD or PET-OMat) where that lies near the starting structure, and from the starting structure too where the guess goes far. A few collinear magnetic orders are tried wherever a moment survives, and the relaxation keeps the starting symmetry unless such an order lowers it. All this is at 0 K, for perfectly ordered crystals, without zero-point energy, spin–orbit coupling, a Hubbard U or long-range dispersion forces. Here r²SCAN relaxes each crystal first and searches its magnetic orders. PBE0 then relaxes it again on a coarser k-mesh, and its energy is corrected to the usual mesh by the change that r²SCAN shows between the two. In HSE06, where we tested it, that leaves an error of about 2 meV per atom in an insulator, and up to 20 in a metal. Where both functionals give a crystal no moments and a gap of over 0.15 eV, and r²SCAN shows that the coarser mesh displaces its structure, that is corrected in the same way.", "caveats": ["Here k is in the reciprocal axes of the conventional cell. PBE0 is meant for wide gaps. In our tests, those that it put under 5 eV were 0.5 eV too wide on average, though ZnO's and AgCl's were a little too narrow."]}, "values": {"volume_Å3_per_atom": 13.93, "density_g_per_cm3": 6.0, "formation_energy_eV_per_atom": -2.697, "band_gap_eV": 4.32, "least_direct_gap_eV": 4.63, "magnetic_order": "none"}, "structure": {"cell": {"a": 6.276, "c": 12.247}, "sites": [["Y", "2a", 0, 0, 0], ["Y", "4b", "1/3", "2/3", 0.0349], ["In", "6c", 0.3334, 0, 0.2698], ["O", "2a", 0, 0, 0.3014], ["O", "4b", "1/3", "2/3", 0.2427], ["O", "6c", 0.3067, 0, 0.0988], ["O", "6c", 0.3613, 0, 0.4392]], "relaxed_in": "PBE0", "starting_structure": "a measured one from the Crystallography Open Database", "before_relaxation": {"space_group": "P6_3cm", "cell": {"a": 6.26, "c": 12.249}, "sites": [["Y", "2a", 0, 0, 0], ["Y", "4b", "1/3", "2/3", 0.0312], ["In", "6c", 0.334, 0, 0.2664], ["O", "2a", 0, 0, 0.2803], ["O", "4b", "1/3", "2/3", 0.2344], ["O", "6c", 0.309, 0, 0.0966], ["O", "6c", 0.3679, 0, 0.4361]]}}, "measured": ["Measured at an unlisted temperature: a = 6.260 Å and c = 12.249 Å (Pistorius and Kruger, Journal of Inorganic and Nuclear Chemistry 38, 1471, 1976; COD 4031663). The relaxed volume is 0.5% larger. In the measured cell, the relaxed fractional coordinates put every atom within 0.20 Å of its measured place."], "notes_on_the_results": {"notes": ["Relaxed YInO₃: space group P6_3cm, 30 atoms in the primitive cell, 13.93 Å³ per atom, 6.00 g/cm³", "Neighbours: Y1 and Y2 have 7 O at 2.27 to 2.54 Å. In has 5 O at 2.08 to 2.13 Å [InO₅ trigonal bipyramid]. O1 and O2 have 3 In at 2.12 to 2.13 Å and 1 Y at 2.43 to 2.54 Å. O3 and O4 have 1 In at 2.08 to 2.10 Å and 3 Y at 2.27 to 2.39 Å. The shortest Y–In distance is 3.51 Å, In–In 3.62 Å and Y–Y 3.62 Å.", "DFT ends in this structure both from the starting structure and from a learned potential's guess. Those two relaxations were in r²SCAN, from whose result PBE0 went on.", "Formation energy: −2.697 eV per atom, from hcp Y (space group P6_3/mmc, ferromagnetic in the lowest state that our search found in PBE0, unlike the real metal), tetragonal In (space group I4/mmm) and O₂ molecules.", "Magnetism: no moments.", "r²SCAN had relaxed the crystal to 14.01 Å³ per atom.", "Band gap (PBE0): 4.32 eV, indirect, from a point near k = (0.38, 0, 0) to Γ. The least direct gap is 4.63 eV, at Γ. On this structure r²SCAN's gap is 2.67 eV, and its least direct gap is 2.91 eV. Here k is in the reciprocal axes of the conventional cell. PBE0 is meant for wide gaps. In our tests, those that it put under 5 eV were 0.5 eV too wide on average, though ZnO's and AgCl's were a little too narrow."]}, "run_times": {"this_calculation": ["r²SCAN single point, 5 runs (30 atoms): from 15 s (18 k-points) to 53 s (108 k-points) on 4 vCPUs, summing to 2.2 min.", "r²SCAN relaxation, 2 runs (30 atoms, 32 k-points, 5 steps): 6 to 7 s each on 16 vCPUs (AMD EPYC).", "PBE0 relaxation (30 atoms, 18 k-points, 4 steps): 73 s on 16 vCPUs (AMD EPYC).", "r²SCAN single point with band energies (30 atoms, 32 k-points, bands at 40 k-points): 13 s on 16 vCPUs (AMD EPYC).", "r²SCAN single point with band energies (30 atoms, 32 k-points, bands at 13 k-points): 41 s on 4 vCPUs (Intel Xeon).", "PBE0 single point with band energies (30 atoms, 32 k-points, bands at 1 k-point): 50 s on 16 vCPUs (AMD EPYC).", "Together these used 51 vCPU-minutes."]}}